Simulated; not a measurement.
{"formula": "ZrFe6Ge4", "space_group": "R-3m", "property": "vacancy", "of": {"defect": "Zr vacancy", "charge": 0}, "method": {"name": "r²SCAN supercell, relaxed in a fixed cell", "program": "dft", "known_error": "In 25 pure metals the vacancy's energy was 0.3 eV from the measured one on average and up to 1.1 eV off; no alloy or metallic compound was checked, and of magnetic compounds only two oxides, whose O vacancies were 0.3 and 0.9 eV too high."}, "notes": ["It is in an antiferromagnetic supercell of 88 atoms that repeats every 10.2 Å.", "In the compound the chemical potential of Zr is at most its element's, and wherever it is lower, the vacancy costs less by as much.", "The remaining notes are on the crystal's structure and ground state.", "r²SCAN puts the magnetic metals Cr, Fe and Co too low in energy beside many of their compounds, so one that has been made can seem unstable, most of all where that element is among its competing phases.", "r²SCAN can give a metal moments that are too large, or that the real one lacks, and can choose the wrong order."], "structure": {"cell": {"a": 5.095, "c": 20.052}, "sites": [["Zr", "3a", 0, 0, 0], ["Fe", "18h", 0.1632, 0.8368, 0.4366], ["Ge", "6c", 0, 0, 0.131], ["Ge", "6c", 0, 0, 0.3329]], "relaxed_in": "r²SCAN", "starting_structure": "a calculated one from the Materials Cloud three-dimensional crystals database, as copied in the data set Massive Atomic Diversity"}, "values": {"formation_energy_with_its_atom_put_in_its_element_eV": 2.41, "the_same_with_no_atom_moved_eV": 2.81, "element_as": "ω-Zr (space group P6/mmm, lower in r²SCAN than its usual form)", "change_of_net_moment_muB": 0.0}, "ground_state": {"method": "r²SCAN", "program": "dft", "energy_above_hull_meV_per_atom": 4, "magnetic_order": "antiferromagnetic"}, "notes_on_the_results": {"notes": ["Relaxing moves the nearest atoms: 8 Ge by 0.04 to 0.26 Å inwards.", "A learned potential (PET-OMat) gave DFT its first guess, and found no other low minimum by pushing the atoms around this vacancy."]}, "run_times": {"this_property": ["The learned potential PET-OMat, relaxations of a supercell with a vacancy (87 atoms, 1 defect position): 38 s on 16 vCPUs (AMD EPYC).", "r²SCAN relaxation in a fixed cell, 2 runs (16 k-points, spin-polarised, 4 steps): 65 s (88 atoms) and 78 s (87 atoms) on 16 vCPUs (AMD EPYC).", "r²SCAN single point, 3 runs (spin-polarised): from 64 s (87 atoms, 16 k-points) to 7.7 min (87 atoms, 196 k-points) on 16 vCPUs (AMD EPYC), summing to 9.9 min.", "r²SCAN single point (22 atoms, 64 k-points, spin-polarised): 27 s on 4 vCPUs (AMD EPYC).", "Together these used 3.5 vCPU-hours.", "Its runs, timed or not, include those on the perfect crystal, but not any shared ones behind its element's energy."]}}